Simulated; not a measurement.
{"formula": "Ti4SiC2", "space_group": "Cmcm", "property": "pair of antisites", "of": {"defect": "Si and Ti on each other's sites", "charge": 0}, "method": {"name": "r²SCAN supercell, relaxed in a fixed cell", "program": "dft", "known_error": "It wasn't checked against measurement; in our tests larger cells changed it by up to 0.52 eV, and may change it by more where the two atoms aren't neighbours or leave their sites."}, "notes": ["Two nearby atoms of unlike elements, from among Si and Ti, were exchanged in a supercell of 70 atoms that repeats every 9.4 Å, and all atoms were relaxed in the fixed cell.", "An element's sites are numbered in the order in which the structure lists them."], "structure": {"cell": {"a": 3.14, "b": 10.388, "c": 10.898}, "sites": [["Ti", "4a", 0, 0, 0], ["Ti", "4c", 0, 0.4197, 0.25], ["Ti", "8f", 0, 0.2623, 0.6062], ["Si", "4c", 0, 0.1097, 0.25], ["C", "8f", 0, 0.365, 0.0606]], "relaxed_in": "r²SCAN", "starting_structure": "a calculated one from the Alexandria database"}, "values": {"energy_to_exchange_two_nearby_atoms_eV": 4.41}, "ground_state": {"method": "r²SCAN", "program": "dft", "energy_above_hull_meV_per_atom": 47, "magnetic_order": "none"}, "notes_on_the_results": {"notes": ["The cheapest pair is Si–Ti2 (2.52 Å), whose exchange takes 4.41 eV.", "The mean distance to the atoms that were nearest to each site goes from 2.56 to 2.76 Å with Ti on Si's site (1 Si and 5 Ti, which end at 2.42 to 3.05 Å) and from 2.14 to 2.07 Å with Si on Ti2's site (2 C). Those atoms are each site's nearest before the swap, and needn't be so afterwards. The distances that shorten by 0.4 Å or more, to under 3.6 Å, are 1 Si–Ti from 3.14 to 2.63 Å, 2 Ti–Ti from 4.17 to 3.57 Å and 2 C–Ti from 3.63 to 3.09 Å. One Ti atom moves by 0.7 Å.", "A learned potential (PET-OMat) gave DFT its first guesses, and found no other low minimum by pushing the atoms around this pair, leaving aside any in which it goes back. Also relaxed: Si–Ti3 (2.59 Å), 0.81 eV higher. That comparison is only on the relaxation's coarser k-points. A further pair was relaxed only with that potential, which puts Si–Ti1 (2.95 Å) higher, though it can misrank them."]}, "run_times": {"this_property": ["The learned potential PET-OMat, relaxations of a supercell with an antisite pair (70 atoms, 3 defect positions): 49 s on 16 vCPUs (AMD EPYC).", "r²SCAN relaxation in a fixed cell, 3 runs (70 atoms, 16 k-points): from 34 s (4 steps) to 60 s (7 steps) on 16 vCPUs (AMD EPYC), summing to 2.2 min.", "r²SCAN single point, 5 runs: from 14 s (14 atoms, 900 k-points) to 2.7 min (70 atoms, 180 k-points) on 16 vCPUs (AMD EPYC), summing to 8.0 min.", "r²SCAN single point (14 atoms, 80 k-points): 7 s on 4 vCPUs (AMD EPYC).", "Together these used 3.0 vCPU-hours.", "Its runs, timed or not, include those on the perfect crystal."]}}